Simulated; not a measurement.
{"material": "Zn in Ti", "family": "solutes and basal stacking faults in ruthenium and titanium", "design": {"metal": "Ti", "solute": "Zn"}, "subject": "A solute's effect on the basal stacking fault I₂ of an hcp metal", "method": "The DFT code: r²SCAN with PAW at 420 eV and Gaussian smearing of 0.2 eV, extrapolated to none. Periodic stacks of six basal layers of four atoms, with and without the intrinsic fault I₂, have their atoms relaxed in a fixed cell, on a mesh of 17×17×6 k-points in Ru and 15×15×6 in Ti. A solute's volume comes from the stress in a crystal of 96 atoms, which the learned potential PET-OMat (for Ru) or PET-MAD (for Ti) relaxes first. V, Cr, Mn, Fe and Co are given a starting spin. If that potential finds that a rattle lowers any stack with the solute, all four start from its rattled minima, on a coarser mesh.", "check_against_measurements": {"summary": "No measured slope was found for any hcp metal, so the checks are on others. Five solutes' slopes in Cu and Ag were off by 60% of their size, and the ratio between two pure fcc metals' faults by about 30%. A sixth slope, of Mg in Al (Kritzinger 1967), whose measured change is within its own error, was missed by 36 mJ/m² for each at.%. The one hcp metal with a measured fault, Co, came out with the wrong sign (−75 mJ/m², against 27, Korner 1983), and so isn't offered.", "properties": {"slope of the stacking-fault energy": {"bar": "unchecked", "least_change_taken_as_resolved": "20 mJ/m² per at.%"}}}, "limits": "All is at 0 K. The solute takes the place of a metal atom and lies at random, so it doesn't gather at the fault, and whether it would dissolve or precipitate isn't tested. Each solute has six images of itself two bond lengths away in its layer, with their spins parallel, and the slope is that between 0 and 4.2 at.%. A solute with spin starts from one state in each cell, and no lower one is sought.", "values": [{"property": "volume that one dissolved atom adds", "value": -4.047, "unit": "Å³"}, {"property": "stacking-fault energy of the pure metal", "value": 349.498, "unit": "mJ/m²"}, {"property": "slope of the stacking-fault energy", "value": -11.35, "unit": "mJ/m² per at.%"}], "report": "Ti is hcp here, with a = 2.935 Å, c = 4.637 Å and a bulk modulus of 118 GPa.\nIn the grain, Zn (in place of one Ti, 12 neighbours at 2.84–2.91 Å and the next at 4.14) changes the volume by -4.05 Å³, or -23% of one Ti atom's. The learned potential PET-MAD relaxed that cell, and r²SCAN relaxed it further.\nAt 0 K, the intrinsic stacking fault of pure Ti costs 349.5 mJ/m². With Zn as a quarter of the first, second or third layer from the fault, it costs 274.6, 278.9 or 353.1. Their mean, 302.2, stands for a random solution of 4.2 at.%, at that solution's own volume, so each at.% changes the fault's energy by -11.35 mJ/m².", "cells": [{"cell": "clean grain", "k_mesh": [5, 5, 4], "energy_eV": -240419.26746947475, "stress_GPa": [[-0.0823, -0.0, 0.0], [-0.0, -0.0823, 0.0], [0.0, 0.0, -0.0944]], "total_site_moment_bohr_magnetons": 0.0, "start_made_by": "the ideal lattice", "start_angstrom": {"symbols": ["Ti", "Ti", "Ti", "Ti", "Ti", "Ti", "Ti", "Ti", "Ti", "Ti", "Ti", "Ti", "Ti", "Ti", "Ti", "Ti", "Ti", "Ti", "Ti", "Ti", "Ti", "Ti", "Ti", "Ti", "Ti", "Ti", "Ti", "Ti", "Ti", "Ti", "Ti", "Ti", "Ti", "Ti", "Ti", "Ti", "Ti", "Ti", "Ti", "Ti", "Ti", "Ti", "Ti", "Ti", "Ti", "Ti", "Ti", "Ti", "Ti", "Ti", "Ti", "Ti", "Ti", "Ti", "Ti", "Ti", "Ti", "Ti", "Ti", "Ti", "Ti", "Ti", "Ti", "Ti", "Ti", "Ti", "Ti", "Ti", "Ti", "Ti", "Ti", "Ti", "Ti", "Ti", "Ti", "Ti", "Ti", "Ti", "Ti", "Ti", "Ti", "Ti", "Ti", "Ti", "Ti", "Ti", "Ti", "Ti", "Ti", "Ti", "Ti", "Ti", "Ti", "Ti", "Ti", "Ti"], "cell": [[11.7404, 0.0, 0.0], [-5.8702, 10.167485, 0.0], [0.0, 0.0, 13.9107]], "positions": [[0.0, 0.0, 0.0], [0.0, 1.694581, 2.31845], [0.0, 0.0, 4.6369], [0.0, 1.694581, 6.95535], [0.0, 0.0, 9.2738], [0.0, 1.694581, 11.59225], [-1.46755, 2.541871, 0.0], [-1.46755, 4.236452, 2.31845], [-1.46755, 2.541871, 4.6369], [-1.46755, 4.236452, 6.95535], [-1.46755, 2.541871, 9.2738], [-1.46755, 4.236452, 11.59225], [-2.9351, 5.083742, 0.0], [-2.9351, 6.778323, 2.31845], [-2.9351, 5.083742, 4.6369], [-2.9351, 6.778323, 6.95535], [-2.9351, 5.083742, 9.2738], [-2.9351, 6.778323, 11.59225], [-4.40265, 7.625613, 0.0], [-4.40265, 9.320194, 2.31845], [-4.40265, 7.625613, 4.6369], [-4.40265, 9.320194, 6.95535], [-4.40265, 7.625613, 9.2738], [-4.40265, 9.320194, 11.59225], [2.9351, 0.0, 0.0], [2.9351, 1.694581, 2.31845], [2.9351, 0.0, 4.6369], [2.9351, 1.694581, 6.95535], [2.9351, 0.0, 9.2738], [2.9351, 1.694581, 11.59225], [1.46755, 2.541871, 0.0], [1.46755, 4.236452, 2.31845], [1.46755, 2.541871, 4.6369], [1.46755, 4.236452, 6.95535], [1.46755, 2.541871, 9.2738], [1.46755, 4.236452, 11.59225], [0.0, 5.083742, 0.0], [0.0, 6.778323, 2.31845], [0.0, 5.083742, 4.6369], [0.0, 6.778323, 6.95535], [0.0, 5.083742, 9.2738], [0.0, 6.778323, 11.59225], [-1.46755, 7.625613, 0.0], [-1.46755, 9.320194, 2.31845], [-1.46755, 7.625613, 4.6369], [-1.46755, 9.320194, 6.95535], [-1.46755, 7.625613, 9.2738], [-1.46755, 9.320194, 11.59225], [5.8702, 0.0, 0.0], [5.8702, 1.694581, 2.31845], [5.8702, 0.0, 4.6369], [5.8702, 1.694581, 6.95535], [5.8702, 0.0, 9.2738], [5.8702, 1.694581, 11.59225], [4.40265, 2.541871, 0.0], [4.40265, 4.236452, 2.31845], [4.40265, 2.541871, 4.6369], [4.40265, 4.236452, 6.95535], [4.40265, 2.541871, 9.2738], [4.40265, 4.236452, 11.59225], [2.9351, 5.083742, 0.0], [2.9351, 6.778323, 2.31845], [2.9351, 5.083742, 4.6369], [2.9351, 6.778323, 6.95535], [2.9351, 5.083742, 9.2738], [2.9351, 6.778323, 11.59225], [1.46755, 7.625613, 0.0], [1.46755, 9.320194, 2.31845], [1.46755, 7.625613, 4.6369], [1.46755, 9.320194, 6.95535], [1.46755, 7.625613, 9.2738], [1.46755, 9.320194, 11.59225], [8.8053, 0.0, 0.0], [8.8053, 1.694581, 2.31845], [8.8053, 0.0, 4.6369], [8.8053, 1.694581, 6.95535], [8.8053, 0.0, 9.2738], [8.8053, 1.694581, 11.59225], [7.33775, 2.541871, 0.0], [7.33775, 4.236452, 2.31845], [7.33775, 2.541871, 4.6369], [7.33775, 4.236452, 6.95535], [7.33775, 2.541871, 9.2738], [7.33775, 4.236452, 11.59225], [5.8702, 5.083742, 0.0], [5.8702, 6.778323, 2.31845], [5.8702, 5.083742, 4.6369], [5.8702, 6.778323, 6.95535], [5.8702, 5.083742, 9.2738], [5.8702, 6.778323, 11.59225], [4.40265, 7.625613, 0.0], [4.40265, 9.320194, 2.31845], [4.40265, 7.625613, 4.6369], [4.40265, 9.320194, 6.95535], [4.40265, 7.625613, 9.2738], [4.40265, 9.320194, 11.59225]]}, "relaxed_by_dft_angstrom": {"symbols": ["Ti", "Ti", "Ti", "Ti", "Ti", "Ti", "Ti", "Ti", "Ti", "Ti", "Ti", "Ti", "Ti", "Ti", "Ti", "Ti", "Ti", "Ti", "Ti", "Ti", "Ti", "Ti", "Ti", "Ti", "Ti", "Ti", "Ti", "Ti", "Ti", "Ti", "Ti", "Ti", "Ti", "Ti", "Ti", "Ti", "Ti", "Ti", "Ti", "Ti", "Ti", "Ti", "Ti", "Ti", "Ti", "Ti", "Ti", "Ti", "Ti", "Ti", "Ti", "Ti", "Ti", "Ti", "Ti", "Ti", "Ti", "Ti", "Ti", "Ti", "Ti", "Ti", "Ti", "Ti", "Ti", "Ti", "Ti", "Ti", "Ti", "Ti", "Ti", "Ti", "Ti", "Ti", "Ti", "Ti", "Ti", "Ti", "Ti", "Ti", "Ti", "Ti", "Ti", "Ti", "Ti", "Ti", "Ti", "Ti", "Ti", "Ti", "Ti", "Ti", "Ti", "Ti", "Ti", "Ti"], "cell": [[11.7404, 0.0, 0.0], [-5.8702, 10.167485, 0.0], [0.0, 0.0, 13.9107]], "positions": [[-0.0, -0.0, -0.0], [0.0, 1.694581, 2.31845], [-0.0, -0.0, 4.6369], [0.0, 1.694581, 6.95535], [-0.0, -0.0, 9.2738], [0.0, 1.694581, 11.59225], [-1.46755, 2.541871, -0.0], [-1.46755, 4.236452, 2.31845], [-1.46755, 2.541871, 4.6369], [-1.46755, 4.236452, 6.95535], [-1.46755, 2.541871, 9.2738], [-1.46755, 4.236452, 11.59225], [-2.9351, 5.083742, -0.0], [-2.9351, 6.778323, 2.31845], [-2.9351, 5.083742, 4.6369], [-2.9351, 6.778323, 6.95535], [-2.9351, 5.083742, 9.2738], [-2.9351, 6.778323, 11.59225], [-4.40265, 7.625613, -0.0], [-4.40265, 9.320194, 2.31845], [-4.40265, 7.625613, 4.6369], [-4.40265, 9.320194, 6.95535], [-4.40265, 7.625613, 9.2738], [-4.40265, 9.320194, 11.59225], [2.9351, -0.0, -0.0], [2.9351, 1.694581, 2.31845], [2.9351, -0.0, 4.6369], [2.9351, 1.694581, 6.95535], [2.9351, -0.0, 9.2738], [2.9351, 1.694581, 11.59225], [1.46755, 2.541871, -0.0], [1.46755, 4.236452, 2.31845], [1.46755, 2.541871, 4.6369], [1.46755, 4.236452, 6.95535], [1.46755, 2.541871, 9.2738], [1.46755, 4.236452, 11.59225], [-0.0, 5.083742, -0.0], [-0.0, 6.778323, 2.31845], [-0.0, 5.083742, 4.6369], [-0.0, 6.778323, 6.95535], [-0.0, 5.083742, 9.2738], [-0.0, 6.778323, 11.59225], [-1.46755, 7.625613, -0.0], [-1.46755, 9.320194, 2.31845], [-1.46755, 7.625613, 4.6369], [-1.46755, 9.320194, 6.95535], [-1.46755, 7.625613, 9.2738], [-1.46755, 9.320194, 11.59225], [5.8702, -0.0, -0.0], [5.8702, 1.694581, 2.31845], [5.8702, -0.0, 4.6369], [5.8702, 1.694581, 6.95535], [5.8702, -0.0, 9.2738], [5.8702, 1.694581, 11.59225], [4.40265, 2.541871, -0.0], [4.40265, 4.236452, 2.31845], [4.40265, 2.541871, 4.6369], [4.40265, 4.236452, 6.95535], [4.40265, 2.541871, 9.2738], [4.40265, 4.236452, 11.59225], [2.9351, 5.083742, -0.0], [2.9351, 6.778323, 2.31845], [2.9351, 5.083742, 4.6369], [2.9351, 6.778323, 6.95535], [2.9351, 5.083742, 9.2738], [2.9351, 6.778323, 11.59225], [1.46755, 7.625613, -0.0], [1.46755, 9.320194, 2.31845], [1.46755, 7.625613, 4.6369], [1.46755, 9.320194, 6.95535], [1.46755, 7.625613, 9.2738], [1.46755, 9.320194, 11.59225], [8.8053, -0.0, -0.0], [8.8053, 1.694581, 2.31845], [8.8053, -0.0, 4.6369], [8.8053, 1.694581, 6.95535], [8.8053, -0.0, 9.2738], [8.8053, 1.694581, 11.59225], [7.33775, 2.541871, -0.0], [7.33775, 4.236452, 2.31845], [7.33775, 2.541871, 4.6369], [7.33775, 4.236452, 6.95535], [7.33775, 2.541871, 9.2738], [7.33775, 4.236452, 11.59225], [5.8702, 5.083742, -0.0], [5.8702, 6.778323, 2.31845], [5.8702, 5.083742, 4.6369], [5.8702, 6.778323, 6.95535], [5.8702, 5.083742, 9.2738], [5.8702, 6.778323, 11.59225], [4.40265, 7.625613, -0.0], [4.40265, 9.320194, 2.31845], [4.40265, 7.625613, 4.6369], [4.40265, 9.320194, 6.95535], [4.40265, 7.625613, 9.2738], [4.40265, 9.320194, 11.59225]]}}, {"cell": "grain with one Zn", "site": "in place of one Ti, 12 neighbours at 2.84–2.91 Å and the next at 4.14", "energy_from_the_grain_eV": 0.0, "k_mesh": [5, 5, 4], "energy_eV": -241240.90152282052, "stress_GPa": [[0.2393, -0.0, -0.0], [-0.0, 0.2393, -0.0], [-0.0, -0.0, 0.1215]], "total_site_moment_bohr_magnetons": 0.0, "start_made_by": "relaxation in the learned potential PET-MAD", "start_angstrom": {"symbols": ["Zn", "Ti", "Ti", "Ti", "Ti", "Ti", "Ti", "Ti", "Ti", "Ti", "Ti", "Ti", "Ti", "Ti", "Ti", "Ti", "Ti", "Ti", "Ti", "Ti", "Ti", "Ti", "Ti", "Ti", "Ti", "Ti", "Ti", "Ti", "Ti", "Ti", "Ti", "Ti", "Ti", "Ti", "Ti", "Ti", "Ti", "Ti", "Ti", "Ti", "Ti", "Ti", "Ti", "Ti", "Ti", "Ti", "Ti", "Ti", "Ti", "Ti", "Ti", "Ti", "Ti", "Ti", "Ti", "Ti", "Ti", "Ti", "Ti", "Ti", "Ti", "Ti", "Ti", "Ti", "Ti", "Ti", "Ti", "Ti", "Ti", "Ti", "Ti", "Ti", "Ti", "Ti", "Ti", "Ti", "Ti", "Ti", "Ti", "Ti", "Ti", "Ti", "Ti", "Ti", "Ti", "Ti", "Ti", "Ti", "Ti", "Ti", "Ti", "Ti", "Ti", "Ti", "Ti", "Ti"], "cell": [[11.7404, 0.0, 0.0], [-5.8702, 10.167485, 0.0], [0.0, 0.0, 13.9107]], "positions": [[0.000944, 0.003896, 0.004883], [0.000944, 1.67448, 2.306016], [0.000944, 0.003896, 4.599697], [0.000944, 1.695114, 6.960233], [0.000944, 0.003896, 9.320769], [0.000944, 1.67448, 11.61445], [-1.494777, 2.496649, 0.004883], [-1.460911, 4.228024, 2.3149], [-1.458544, 2.544805, 4.636712], [-1.466062, 4.240277, 6.960233], [-1.458544, 2.544805, 9.283754], [-1.460911, 4.228024, 11.605566], [-2.928986, 5.090623, 0.004883], [-2.941981, 6.793314, 2.3149], [-2.935189, 5.087042, 4.635541], [-2.933945, 6.782726, 6.960233], [-2.935189, 5.087042, 9.284925], [-2.941981, 6.793314, 11.605566], [-4.458329, 7.629672, 0.004883], [-4.422488, 9.336089, 2.306016], [-4.398508, 7.636972, 4.636712], [-4.404618, 9.325772, 6.960233], [-4.398508, 7.636972, 9.283754], [-4.422488, 9.336089, 11.61445], [2.907592, 0.052852, 0.004883], [2.952152, 1.707777, 2.340397], [2.93118, -0.002604, 4.636712], [2.933995, 1.697294, 6.960233], [2.93118, -0.002604, 9.283754], [2.952152, 1.707777, 11.580069], [1.496665, 2.496649, 0.004883], [1.462799, 4.228024, 2.3149], [1.460433, 2.544805, 4.636712], [1.46795, 4.240277, 6.960233], [1.460433, 2.544805, 9.283754], [1.462799, 4.228024, 11.605566], [0.000944, 5.055653, 0.004883], [0.000944, 6.782219, 2.303132], [0.000944, 5.09112, 4.635897], [0.000944, 6.782219, 6.960233], [0.000944, 5.09112, 9.284569], [0.000944, 6.782219, 11.617334], [-1.494306, 7.645502, 0.004883], [-1.480126, 9.32532, 2.3149], [-1.463591, 7.627769, 4.635897], [-1.466939, 9.323655, 6.960233], [-1.463591, 7.627769, 9.284569], [-1.480126, 9.32532, 11.605566], [5.871144, -0.002074, 0.004883], [5.871144, 1.698148, 2.318405], [5.871144, 0.005089, 4.635541], [5.871144, 1.695804, 6.960233], [5.871144, 0.005089, 9.284925], [5.871144, 1.698148, 11.602061], [4.390107, 2.53798, 0.004883], [4.403309, 4.240513, 2.318405], [4.407245, 2.547875, 4.647492], [4.40128, 4.241684, 6.960233], [4.407245, 2.547875, 9.272974], [4.403309, 4.240513, 11.602061], [2.930874, 5.090623, 0.004883], [2.943869, 6.793314, 2.3149], [2.937077, 5.087042, 4.635541], [2.935833, 6.782726, 6.960233], [2.937077, 5.087042, 9.284925], [2.943869, 6.793314, 11.605566], [1.496194, 7.645502, 0.004883], [1.482015, 9.32532, 2.3149], [1.465479, 7.627769, 4.635897], [1.468827, 9.323655, 6.960233], [1.465479, 7.627769, 9.284569], [1.482015, 9.32532, 11.605566], [8.834696, 0.052852, 0.004883], [8.790137, 1.707777, 2.340397], [8.811108, -0.002604, 4.636712], [8.808294, 1.697294, 6.960233], [8.811108, -0.002604, 9.283754], [8.790137, 1.707777, 11.580069], [7.352182, 2.53798, 0.004883], [7.338979, 4.240513, 2.318405], [7.335044, 2.547875, 4.647492], [7.341009, 4.241684, 6.960233], [7.335044, 2.547875, 9.272974], [7.338979, 4.240513, 11.602061], [5.871144, 5.103213, 0.004883], [5.871144, 6.76362, 2.340397], [5.871144, 5.083423, 4.647492], [5.871144, 6.784586, 6.960233], [5.871144, 5.083423, 9.272974], [5.871144, 6.76362, 11.580069], [4.460217, 7.629672, 0.004883], [4.424376, 9.336089, 2.306016], [4.400397, 7.636972, 4.636712], [4.406507, 9.325772, 6.960233], [4.400397, 7.636972, 9.283754], [4.424376, 9.336089, 11.61445]]}, "relaxed_by_dft_angstrom": {"symbols": ["Zn", "Ti", "Ti", "Ti", "Ti", "Ti", "Ti", "Ti", "Ti", "Ti", "Ti", "Ti", "Ti", "Ti", "Ti", "Ti", "Ti", "Ti", "Ti", "Ti", "Ti", "Ti", "Ti", "Ti", "Ti", "Ti", "Ti", "Ti", "Ti", "Ti", "Ti", "Ti", "Ti", "Ti", "Ti", "Ti", "Ti", "Ti", "Ti", "Ti", "Ti", "Ti", "Ti", "Ti", "Ti", "Ti", "Ti", "Ti", "Ti", "Ti", "Ti", "Ti", "Ti", "Ti", "Ti", "Ti", "Ti", "Ti", "Ti", "Ti", "Ti", "Ti", "Ti", "Ti", "Ti", "Ti", "Ti", "Ti", "Ti", "Ti", "Ti", "Ti", "Ti", "Ti", "Ti", "Ti", "Ti", "Ti", "Ti", "Ti", "Ti", "Ti", "Ti", "Ti", "Ti", "Ti", "Ti", "Ti", "Ti", "Ti", "Ti", "Ti", "Ti", "Ti", "Ti", "Ti"], "cell": [[11.7404, 0.0, 0.0], [-5.8702, 10.167485, 0.0], [0.0, 0.0, 13.9107]], "positions": [[0.000944, 0.003896, 0.004883], [0.000944, 1.675564, 2.303348], [0.000944, 0.003896, 4.594164], [0.000944, 1.691188, 6.960233], [0.000944, 0.003896, 9.326302], [0.000944, 1.675564, 11.617118], [-1.481725, 2.503909, 0.004883], [-1.464925, 4.233399, 2.317648], [-1.456423, 2.543595, 4.639191], [-1.46613, 4.241696, 6.960233], [-1.456423, 2.543595, 9.281275], [-1.464925, 4.233399, 11.602818], [-2.937859, 5.085501, 0.004883], [-2.939334, 6.78715, 2.317648], [-2.935924, 5.086618, 4.636071], [-2.932751, 6.781957, 6.960233], [-2.935924, 5.086618, 9.284395], [-2.939334, 6.78715, 11.602818], [-4.445516, 7.637345, 0.004883], [-4.421549, 9.335547, 2.303348], [-4.398495, 7.639415, 4.639191], [-4.408018, 9.327735, 6.960233], [-4.398495, 7.639415, 9.281275], [-4.421549, 9.335547, 11.617118], [2.907353, 0.037919, 0.004883], [2.959376, 1.711948, 2.350873], [2.929072, -0.003837, 4.639191], [2.932371, 1.696356, 6.960233], [2.929072, -0.003837, 9.281275], [2.959376, 1.711948, 11.569593], [1.483613, 2.503909, 0.004883], [1.466813, 4.233399, 2.317648], [1.458311, 2.543595, 4.639191], [1.468019, 4.241696, 6.960233], [1.458311, 2.543595, 9.281275], [1.466813, 4.233399, 11.602818], [0.000944, 5.067982, 0.004883], [0.000944, 6.782219, 2.302945], [0.000944, 5.093872, 4.636545], [0.000944, 6.782219, 6.960233], [0.000944, 5.093872, 9.283921], [0.000944, 6.782219, 11.617521], [-1.483629, 7.639338, 0.004883], [-1.473465, 9.326109, 2.317648], [-1.461208, 7.626393, 4.636545], [-1.465677, 9.323005, 6.960233], [-1.461208, 7.626393, 9.283921], [-1.473465, 9.326109, 11.602818], [5.871144, 0.008172, 0.004883], [5.871144, 1.706116, 2.326295], [5.871144, 0.005937, 4.636071], [5.871144, 1.69397, 6.960233], [5.871144, 0.005937, 9.284395], [5.871144, 1.706116, 11.594171], [4.408616, 2.548667, 0.004883], [4.41021, 4.236528, 2.326295], [4.405318, 2.546762, 4.650723], [4.399691, 4.242601, 6.960233], [4.405318, 2.546762, 9.269743], [4.41021, 4.236528, 11.594171], [2.939747, 5.085501, 0.004883], [2.941222, 6.78715, 2.317648], [2.937812, 5.086618, 4.636071], [2.934639, 6.781957, 6.960233], [2.937812, 5.086618, 9.284395], [2.941222, 6.78715, 11.602818], [1.485517, 7.639338, 0.004883], [1.475353, 9.326109, 2.317648], [1.463096, 7.626393, 4.636545], [1.467565, 9.323005, 6.960233], [1.463096, 7.626393, 9.283921], [1.475353, 9.326109, 11.602818], [8.834935, 0.037919, 0.004883], [8.782912, 1.711948, 2.350873], [8.813217, -0.003837, 4.639191], [8.809917, 1.696356, 6.960233], [8.813217, -0.003837, 9.281275], [8.782912, 1.711948, 11.569593], [7.333672, 2.548667, 0.004883], [7.332078, 4.236528, 2.326295], [7.336971, 2.546762, 4.650723], [7.342597, 4.242601, 6.960233], [7.336971, 2.546762, 9.269743], [7.332078, 4.236528, 11.594171], [5.871144, 5.081839, 0.004883], [5.871144, 6.755278, 2.350873], [5.871144, 5.085648, 4.650723], [5.871144, 6.78646, 6.960233], [5.871144, 5.085648, 9.269743], [5.871144, 6.755278, 11.569593], [4.447404, 7.637345, 0.004883], [4.423437, 9.335547, 2.303348], [4.400383, 7.639415, 4.639191], [4.409906, 9.327735, 6.960233], [4.400383, 7.639415, 9.281275], [4.423437, 9.335547, 11.617118]]}}, {"cell": "close-packed stack, pure, with no fault", "k_mesh": [15, 15, 6], "energy_eV": -60104.81700104462, "stress_GPa": [[-0.0911, -0.0, 0.0], [-0.0, -0.0911, 0.0], [0.0, 0.0, -0.0926]], "total_site_moment_bohr_magnetons": 0.0, "start_made_by": "the ideal lattice", "start_angstrom": {"symbols": ["Ti", "Ti", "Ti", "Ti", "Ti", "Ti", "Ti", "Ti", "Ti", "Ti", "Ti", "Ti", "Ti", "Ti", "Ti", "Ti", "Ti", "Ti", "Ti", "Ti", "Ti", "Ti", "Ti", "Ti"], "cell": [[5.87, 0.0, 0.0], [2.935, 5.083569, 0.0], [0.0, 0.0, 13.911]], "positions": [[0.0, 0.0, 0.0], [7.3375, 4.236308, 2.3185], [1.4675, 2.541785, 0.0], [5.87, 1.694523, 2.3185], [2.935, 0.0, 0.0], [4.4025, 4.236308, 2.3185], [4.4025, 2.541785, 0.0], [2.935, 1.694523, 2.3185], [0.0, 0.0, 4.637], [7.3375, 4.236308, 6.9555], [1.4675, 2.541785, 4.637], [5.87, 1.694523, 6.9555], [2.935, 0.0, 4.637], [4.4025, 4.236308, 6.9555], [4.4025, 2.541785, 4.637], [2.935, 1.694523, 6.9555], [0.0, 0.0, 9.274], [7.3375, 4.236308, 11.5925], [1.4675, 2.541785, 9.274], [5.87, 1.694523, 11.5925], [2.935, 0.0, 9.274], [4.4025, 4.236308, 11.5925], [4.4025, 2.541785, 9.274], [2.935, 1.694523, 11.5925]]}, "relaxed_by_dft_angstrom": {"symbols": ["Ti", "Ti", "Ti", "Ti", "Ti", "Ti", "Ti", "Ti", "Ti", "Ti", "Ti", "Ti", "Ti", "Ti", "Ti", "Ti", "Ti", "Ti", "Ti", "Ti", "Ti", "Ti", "Ti", "Ti"], "cell": [[5.87, 0.0, 0.0], [2.935, 5.083569, 0.0], [0.0, 0.0, 13.911]], "positions": [[-0.0, 0.0, 0.0], [7.3375, 4.236308, 2.3185], [1.4675, 2.541785, 0.0], [5.87, 1.694523, 2.3185], [2.935, 0.0, 0.0], [4.4025, 4.236308, 2.3185], [4.4025, 2.541785, 0.0], [2.935, 1.694523, 2.3185], [-0.0, 0.0, 4.637], [7.3375, 4.236308, 6.9555], [1.4675, 2.541785, 4.637], [5.87, 1.694523, 6.9555], [2.935, 0.0, 4.637], [4.4025, 4.236308, 6.9555], [4.4025, 2.541785, 4.637], [2.935, 1.694523, 6.9555], [-0.0, 0.0, 9.274], [7.3375, 4.236308, 11.5925], [1.4675, 2.541785, 9.274], [5.87, 1.694523, 11.5925], [2.935, 0.0, 9.274], [4.4025, 4.236308, 11.5925], [4.4025, 2.541785, 9.274], [2.935, 1.694523, 11.5925]]}}, {"cell": "close-packed stack, pure, with a fault", "k_mesh": [15, 15, 6], "energy_eV": -60104.166062664975, "stress_GPa": [[0.0061, 0.0, -0.0003], [0.0, 0.0061, 0.0002], [-0.0003, 0.0002, -1.2946]], "total_site_moment_bohr_magnetons": 0.0, "start_made_by": "the ideal lattice", "start_angstrom": {"symbols": ["Ti", "Ti", "Ti", "Ti", "Ti", "Ti", "Ti", "Ti", "Ti", "Ti", "Ti", "Ti", "Ti", "Ti", "Ti", "Ti", "Ti", "Ti", "Ti", "Ti", "Ti", "Ti", "Ti", "Ti"], "cell": [[5.87, 0.0, 0.0], [2.935, 5.083569, 0.0], [-1.4675, 0.847262, 13.911]], "positions": [[0.0, 0.0, 0.0], [7.3375, 4.236308, 2.3185], [1.4675, 2.541785, 0.0], [5.87, 1.694523, 2.3185], [2.935, 0.0, 0.0], [4.4025, 4.236308, 2.3185], [4.4025, 2.541785, 0.0], [2.935, 1.694523, 2.3185], [2.935, 5.083569, 4.637], [1.4675, 4.236308, 6.9555], [1.4675, 2.541785, 4.637], [-0.0, 1.694523, 6.9555], [5.87, 5.083569, 4.637], [4.4025, 4.236308, 6.9555], [4.4025, 2.541785, 4.637], [2.935, 1.694523, 6.9555], [2.935, 5.083569, 9.274], [1.4675, 4.236308, 11.5925], [1.4675, 2.541785, 9.274], [-0.0, 1.694523, 11.5925], [5.87, 5.083569, 9.274], [4.4025, 4.236308, 11.5925], [4.4025, 2.541785, 9.274], [2.935, 1.694523, 11.5925]]}, "relaxed_by_dft_angstrom": {"symbols": ["Ti", "Ti", "Ti", "Ti", "Ti", "Ti", "Ti", "Ti", "Ti", "Ti", "Ti", "Ti", "Ti", "Ti", "Ti", "Ti", "Ti", "Ti", "Ti", "Ti", "Ti", "Ti", "Ti", "Ti"], "cell": [[5.87, 0.0, 0.0], [2.935, 5.083569, 0.0], [-1.4675, 0.847262, 13.911]], "positions": [[0.000113, -6.5e-05, 0.008602], [7.337815, 4.236126, 2.331054], [1.467613, 2.541719, 0.008602], [5.870315, 1.694342, 2.331054], [2.935113, -6.5e-05, 0.008602], [4.402815, 4.236126, 2.331054], [4.402613, 2.541719, 0.008602], [2.935315, 1.694342, 2.331054], [2.935317, 5.083386, 4.650367], [1.467183, 4.236491, 6.942133], [1.467817, 2.541601, 4.650367], [-0.000317, 1.694707, 6.942133], [5.870317, 5.083386, 4.650367], [4.402183, 4.236491, 6.942133], [4.402817, 2.541601, 4.650367], [2.934683, 1.694707, 6.942133], [2.934685, 5.083751, 9.261446], [1.467387, 4.236373, 11.583898], [1.467185, 2.541966, 9.261446], [-0.000113, 1.694589, 11.583898], [5.869685, 5.083751, 9.261446], [4.402387, 4.236373, 11.583898], [4.402185, 2.541966, 9.261446], [2.934887, 1.694589, 11.583898]]}}, {"cell": "close-packed stack, one Zn, with no fault", "k_mesh": [15, 15, 6], "energy_eV": -60926.44960853455, "stress_GPa": [[-0.0609, -0.0, -0.0], [-0.0, -0.0609, -0.0], [-0.0, -0.0, -0.0251]], "total_site_moment_bohr_magnetons": 0.0, "start_made_by": "the ideal lattice", "start_angstrom": {"symbols": ["Zn", "Ti", "Ti", "Ti", "Ti", "Ti", "Ti", "Ti", "Ti", "Ti", "Ti", "Ti", "Ti", "Ti", "Ti", "Ti", "Ti", "Ti", "Ti", "Ti", "Ti", "Ti", "Ti", "Ti"], "cell": [[5.852, 0.0, 0.0], [2.926, 5.067981, 0.0], [0.0, 0.0, 13.866]], "positions": [[0.0, 0.0, 0.0], [7.315, 4.223317, 2.311], [1.463, 2.53399, 0.0], [5.852, 1.689327, 2.311], [2.926, 0.0, 0.0], [4.389, 4.223317, 2.311], [4.389, 2.53399, 0.0], [2.926, 1.689327, 2.311], [0.0, 0.0, 4.622], [7.315, 4.223317, 6.933], [1.463, 2.53399, 4.622], [5.852, 1.689327, 6.933], [2.926, 0.0, 4.622], [4.389, 4.223317, 6.933], [4.389, 2.53399, 4.622], [2.926, 1.689327, 6.933], [0.0, 0.0, 9.244], [7.315, 4.223317, 11.555], [1.463, 2.53399, 9.244], [5.852, 1.689327, 11.555], [2.926, 0.0, 9.244], [4.389, 4.223317, 11.555], [4.389, 2.53399, 9.244], [2.926, 1.689327, 11.555]]}, "relaxed_by_dft_angstrom": {"symbols": ["Zn", "Ti", "Ti", "Ti", "Ti", "Ti", "Ti", "Ti", "Ti", "Ti", "Ti", "Ti", "Ti", "Ti", "Ti", "Ti", "Ti", "Ti", "Ti", "Ti", "Ti", "Ti", "Ti", "Ti"], "cell": [[5.852, 0.0, 0.0], [2.926, 5.067981, 0.0], [0.0, 0.0, 13.866]], "positions": [[-0.0, -0.0, -0.0], [7.325888, 4.229603, 2.273561], [1.509883, 2.506922, -0.0], [5.852, 1.676755, 2.273561], [2.926, 0.054136, 0.0], [4.378112, 4.229603, 2.273561], [4.342117, 2.506922, -0.0], [2.926, 1.689327, 2.369172], [-0.0, -0.0, 4.555021], [7.322032, 4.227377, 6.933], [1.451297, 2.540747, 4.618349], [5.852, 1.681207, 6.933], [2.926, -0.013514, 4.618349], [4.381968, 4.227377, 6.933], [4.400703, 2.540747, 4.618349], [2.926, 1.689327, 6.933], [-0.0, -0.0, 9.310979], [7.325888, 4.229603, 11.592439], [1.451297, 2.540747, 9.247651], [5.852, 1.676755, 11.592439], [2.926, -0.013514, 9.247651], [4.378112, 4.229603, 11.592439], [4.400703, 2.540747, 9.247651], [2.926, 1.689327, 11.496828]]}}, {"cell": "close-packed stack, one Zn in layer 1 from a fault", "k_mesh": [15, 15, 6], "energy_eV": -60925.941232034485, "stress_GPa": [[0.2646, 0.0048, -0.019], [0.0048, 0.2702, 0.011], [-0.019, 0.011, -1.1382]], "total_site_moment_bohr_magnetons": 0.0, "start_made_by": "the ideal lattice", "start_angstrom": {"symbols": ["Zn", "Ti", "Ti", "Ti", "Ti", "Ti", "Ti", "Ti", "Ti", "Ti", "Ti", "Ti", "Ti", "Ti", "Ti", "Ti", "Ti", "Ti", "Ti", "Ti", "Ti", "Ti", "Ti", "Ti"], "cell": [[5.852, 0.0, 0.0], [2.926, 5.067981, 0.0], [-1.463, 0.844663, 13.866]], "positions": [[0.0, 0.0, 0.0], [7.315, 4.223317, 2.311], [1.463, 2.53399, 0.0], [5.852, 1.689327, 2.311], [2.926, 0.0, 0.0], [4.389, 4.223317, 2.311], [4.389, 2.53399, 0.0], [2.926, 1.689327, 2.311], [2.926, 5.067981, 4.622], [1.463, 4.223317, 6.933], [1.463, 2.53399, 4.622], [0.0, 1.689327, 6.933], [5.852, 5.067981, 4.622], [4.389, 4.223317, 6.933], [4.389, 2.53399, 4.622], [2.926, 1.689327, 6.933], [2.926, 5.067981, 9.244], [1.463, 4.223317, 11.555], [1.463, 2.53399, 9.244], [0.0, 1.689327, 11.555], [5.852, 5.067981, 9.244], [4.389, 4.223317, 11.555], [4.389, 2.53399, 9.244], [2.926, 1.689327, 11.555]]}, "relaxed_by_dft_angstrom": {"symbols": ["Zn", "Ti", "Ti", "Ti", "Ti", "Ti", "Ti", "Ti", "Ti", "Ti", "Ti", "Ti", "Ti", "Ti", "Ti", "Ti", "Ti", "Ti", "Ti", "Ti", "Ti", "Ti", "Ti", "Ti"], "cell": [[5.852, 0.0, 0.0], [2.926, 5.067981, 0.0], [-1.463, 0.844663, 13.866]], "positions": [[0.000107, -6.2e-05, -0.019988], [7.332893, 4.230829, 2.286619], [1.469681, 2.530133, 0.023551], [5.854441, 1.670075, 2.286619], [2.926508, 0.006013, 0.023473], [4.373939, 4.232013, 2.280708], [4.384047, 2.530544, 0.023473], [2.926017, 1.689317, 2.408704], [2.928041, 5.066802, 4.546018], [1.467523, 4.226222, 6.917311], [1.450166, 2.5414, 4.637134], [-0.000254, 1.683957, 6.917311], [5.851692, 5.052866, 4.630077], [4.384588, 4.225864, 6.899699], [4.401936, 2.541814, 4.630077], [2.925031, 1.689886, 6.943548], [2.909018, 5.077785, 9.240353], [1.463825, 4.210182, 11.572626], [1.461935, 2.534605, 9.290966], [0.011788, 1.69518, 11.572626], [5.868374, 5.07973, 9.253599], [4.386796, 4.224589, 11.458749], [4.387012, 2.513935, 9.253599], [2.910896, 1.698047, 11.58315]]}}, {"cell": "close-packed stack, one Zn in layer 2 from a fault", "k_mesh": [15, 15, 6], "energy_eV": -60925.933306910214, "stress_GPa": [[0.1124, 0.0087, 0.0015], [0.0087, 0.1224, -0.0009], [0.0015, -0.0009, -0.9943]], "total_site_moment_bohr_magnetons": 0.0, "start_made_by": "the ideal lattice", "start_angstrom": {"symbols": ["Ti", "Zn", "Ti", "Ti", "Ti", "Ti", "Ti", "Ti", "Ti", "Ti", "Ti", "Ti", "Ti", "Ti", "Ti", "Ti", "Ti", "Ti", "Ti", "Ti", "Ti", "Ti", "Ti", "Ti"], "cell": [[5.852, 0.0, 0.0], [2.926, 5.067981, 0.0], [-1.463, 0.844663, 13.866]], "positions": [[0.0, 0.0, 0.0], [7.315, 4.223317, 2.311], [1.463, 2.53399, 0.0], [5.852, 1.689327, 2.311], [2.926, 0.0, 0.0], [4.389, 4.223317, 2.311], [4.389, 2.53399, 0.0], [2.926, 1.689327, 2.311], [2.926, 5.067981, 4.622], [1.463, 4.223317, 6.933], [1.463, 2.53399, 4.622], [0.0, 1.689327, 6.933], [5.852, 5.067981, 4.622], [4.389, 4.223317, 6.933], [4.389, 2.53399, 4.622], [2.926, 1.689327, 6.933], [2.926, 5.067981, 9.244], [1.463, 4.223317, 11.555], [1.463, 2.53399, 9.244], [0.0, 1.689327, 11.555], [5.852, 5.067981, 9.244], [4.389, 4.223317, 11.555], [4.389, 2.53399, 9.244], [2.926, 1.689327, 11.555]]}, "relaxed_by_dft_angstrom": {"symbols": ["Ti", "Zn", "Ti", "Ti", "Ti", "Ti", "Ti", "Ti", "Ti", "Ti", "Ti", "Ti", "Ti", "Ti", "Ti", "Ti", "Ti", "Ti", "Ti", "Ti", "Ti", "Ti", "Ti", "Ti"], "cell": [[5.852, 0.0, 0.0], [2.926, 5.067981, 0.0], [-1.463, 0.844663, 13.866]], "positions": [[0.004262, 0.00128, 0.044996], [7.315457, 4.223054, 2.303106], [1.464023, 2.529659, 0.044996], [5.798573, 1.720173, 2.33336], [2.923067, 0.001693, 0.046824], [4.388899, 4.162188, 2.332238], [4.388027, 2.534552, -0.050404], [2.978889, 1.719979, 2.332238], [2.911159, 5.060144, 4.587707], [1.464288, 4.222574, 6.846627], [1.462366, 2.550761, 4.587707], [0.012103, 1.682339, 6.924033], [5.866309, 5.05972, 4.584792], [4.386007, 4.237009, 6.915708], [4.388927, 2.534032, 4.694367], [2.912646, 1.685073, 6.915708], [2.922464, 5.073503, 9.233013], [1.449287, 4.231234, 11.547166], [1.456449, 2.534291, 9.233013], [-0.000703, 1.689732, 11.625071], [5.855072, 5.066207, 9.214867], [4.403453, 4.22886, 11.557268], [4.396551, 2.52963, 9.248331], [2.928426, 1.674039, 11.557268]]}}, {"cell": "close-packed stack, one Zn in layer 3 from a fault", "k_mesh": [15, 15, 6], "energy_eV": -60925.796052398415, "stress_GPa": [[0.011, -0.0025, -0.004], [-0.0025, 0.0081, 0.0023], [-0.004, 0.0023, -1.1253]], "total_site_moment_bohr_magnetons": 0.0, "start_made_by": "the ideal lattice", "start_angstrom": {"symbols": ["Ti", "Ti", "Ti", "Ti", "Ti", "Ti", "Ti", "Ti", "Zn", "Ti", "Ti", "Ti", "Ti", "Ti", "Ti", "Ti", "Ti", "Ti", "Ti", "Ti", "Ti", "Ti", "Ti", "Ti"], "cell": [[5.852, 0.0, 0.0], [2.926, 5.067981, 0.0], [-1.463, 0.844663, 13.866]], "positions": [[0.0, 0.0, 0.0], [7.315, 4.223317, 2.311], [1.463, 2.53399, 0.0], [5.852, 1.689327, 2.311], [2.926, 0.0, 0.0], [4.389, 4.223317, 2.311], [4.389, 2.53399, 0.0], [2.926, 1.689327, 2.311], [2.926, 5.067981, 4.622], [1.463, 4.223317, 6.933], [1.463, 2.53399, 4.622], [0.0, 1.689327, 6.933], [5.852, 5.067981, 4.622], [4.389, 4.223317, 6.933], [4.389, 2.53399, 4.622], [2.926, 1.689327, 6.933], [2.926, 5.067981, 9.244], [1.463, 4.223317, 11.555], [1.463, 2.53399, 9.244], [0.0, 1.689327, 11.555], [5.852, 5.067981, 9.244], [4.389, 4.223317, 11.555], [4.389, 2.53399, 9.244], [2.926, 1.689327, 11.555]]}, "relaxed_by_dft_angstrom": {"symbols": ["Ti", "Ti", "Ti", "Ti", "Ti", "Ti", "Ti", "Ti", "Zn", "Ti", "Ti", "Ti", "Ti", "Ti", "Ti", "Ti", "Ti", "Ti", "Ti", "Ti", "Ti", "Ti", "Ti", "Ti"], "cell": [[5.852, 0.0, 0.0], [2.926, 5.067981, 0.0], [-1.463, 0.844663, 13.866]], "positions": [[-0.001411, 0.000815, 0.094818], [7.325558, 4.227004, 2.36105], [1.45266, 2.53996, 0.000605], [5.854086, 1.678339, 2.36105], [2.925766, -0.011523, 0.00642], [4.378725, 4.22925, 2.361896], [4.398862, 2.539954, 0.00642], [2.924471, 1.69021, 2.26733], [2.924714, 5.068723, 4.625173], [1.477878, 4.229872, 6.882269], [1.511358, 2.506071, 4.634423], [0.001762, 1.673165, 6.882269], [5.851536, 5.123613, 4.633659], [4.374744, 4.231548, 6.878033], [4.340589, 2.506576, 4.633659], [2.925167, 1.689808, 6.984339], [2.924082, 5.069088, 9.157531], [1.46727, 4.231658, 11.548522], [1.45126, 2.540768, 9.238905], [-0.005088, 1.681458, 11.548522], [5.854962, 5.05634, 9.229837], [4.385232, 4.225492, 11.520677], [4.400562, 2.537245, 9.229837], [2.931253, 1.686294, 11.572754]]}}], "run_times": ["r²SCAN lattice constants in the DFT code (2 atoms): 86 s on 16 vCPUs (Intel Xeon).", "r²SCAN equation of state in the DFT code (2 atoms): 23 s on 16 vCPUs (Intel Xeon).", "vibrations with the learned potential PET-MAD (96 atoms): 45 s on 16 vCPUs (AMD EPYC).", "search for sites, and vibrations, with the learned potential PET-MAD (96 atoms): 121 s on 16 vCPUs (AMD EPYC).", "r²SCAN relaxation, 4 runs (24 to 96 atoms): 23 to 645 s each on 16 vCPUs (AMD EPYC, Intel Xeon).", "r²SCAN relaxation, 4 runs (24 atoms): 325 to 810 s each on 60 vCPUs (AMD EPYC).", "search for states of lower symmetry with the learned potential PET-MAD (24 atoms): 26 s on 16 vCPUs (AMD EPYC)."]}